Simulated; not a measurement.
{"formula": "Hf2CoB2", "space_group": "Cmmm", "property": "electric field gradients and quadrupole couplings", "method": {"name": "r²SCAN", "program": "dft", "known_error": "In our tests on 74 crystals, none a known magnet or with a U, 83 quadrupole couplings lay typically 10% from the measured ones, but small ones can be far off, and in four salts with nearly degenerate d orbitals Fe's Mössbauer splittings were mostly 1.6 to 3 times too large."}, "notes": ["The gradients are for atoms at rest. Vzz is the tensor's principal value of largest size. A coupling is the size of eQVzz/h, for the isotope's tabulated quadrupole moment Q (Stone, IAEA, INDC(NDS)-0833, 2021).", "Spin–orbit coupling is left out, which can move the gradients at and beside Hf. In our tests it moved some heavy elements' by next to nothing, and Bi's in Bi₂Se₃ by over half.", "The gradients are those of the magnetic state, whose order, uneven filling of the orbitals or slight distortion can give a site a gradient or an asymmetry that the structure's symmetry forbids. Where it makes a site's atoms differ, the largest is given. An NQR line leaves out the hyperfine field of that order, which would split it.", "The remaining notes are on the crystal's structure and ground state.", "r²SCAN puts the magnetic metals Cr, Fe and Co too low in energy beside many of their compounds, so one that has been made can seem unstable, most of all where that element is among its competing phases.", "r²SCAN can give a metal moments that are too large, or that the real one lacks, and can choose the wrong order."], "caution": "Some of these results are doubtful; see the notes after them.", "values": {"sites": {"Hf": {"Vzz_1e21_V_per_m2": -5.11, "asymmetry": 0.37, "isotope": "177Hf", "quadrupole_coupling_size_MHz": 416, "highest_NQR_line_MHz": 87.9}, "Co": {"Vzz_1e21_V_per_m2": -0.62, "asymmetry": 0.58, "isotope": "59Co", "quadrupole_coupling_size_MHz": 6.28, "highest_NQR_line_MHz": 1.3}, "B": {"Vzz_1e21_V_per_m2": 0.27, "asymmetry": 0.36, "Vzz_axis": "along b", "isotope": "11B", "quadrupole_coupling_size_MHz": 0.262, "highest_NQR_line_MHz": 0.134}}}, "structure": {"cell": {"a": 3.143, "b": 11.67, "c": 3.389}, "sites": [["Hf", "4i", 0, 0.1335, 0], ["Co", "2c", 0.5, 0, 0.5], ["B", "4j", 0, 0.2885, 0.5]], "relaxed_in": "r²SCAN", "starting_structure": "a calculated one from the Open Quantum Materials Database"}, "ground_state": {"method": "r²SCAN", "program": "dft", "energy_above_hull_meV_per_atom": 57, "magnetic_order": "ferromagnetic", "kind_of_order_is_decided_in_this_method": false}, "notes_on_the_results": {"notes": ["By Löwdin's projections, B's p orbital along the axis of Vzz holds 0.93 electrons, and the two across it 0.90 each on average. These counts move charge from anions to cations, so they compare only between sites with like neighbours, and to about 0.03 electron. In our tests an imbalance of under 0.2 electron followed the gradient poorly.", "At Hf and Co, a coarser mesh of k-points may change the gradient by up to a quarter, or by 0.04 × 10²¹ V/m² where it is small.", "The remaining notes are on the crystal's structure and ground state.", "The magnetic order is undecided, since the lowest states are too close to rank with confidence."]}, "run_times": {"this_property": ["r²SCAN single point with electric field gradients, 2 runs (5 atoms, spin-polarised): 40 s (2,940 k-points) and 1.8 min (6,318 k-points) on 16 vCPUs (Intel Xeon).", "r²SCAN single point (5 atoms, 1,728 k-points, spin-polarised): 3.1 min on 4 vCPUs (Intel Xeon).", "Together these used 52 vCPU-minutes."]}}